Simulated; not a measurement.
{"formula": "BaAl(BO3)F2", "space_group": "P-62c", "property": "point defect", "of": {"defect": "La on Ba's site"}, "method": {"name": "HSE06 supercell at one k-point, with the atoms held where r²SCAN left them after a search in PBEsol, and corrected for its size", "program": "VASP 6.6.1, with our DFT code for the band gap and the permittivities, and pydefect 0.10.1 for the correction"}, "notes": ["Charges from +1 to −3 were calculated, in a supercell of 64 atoms whose images lie 9.8 Å apart. There, at one mean-value k-point, away from Γ, VASP relaxed 19 defect structures with PBEsol, and then, with r²SCAN, the best at each charge that the defect held. A relaxation stops, often at its first step in the second functional, once it is predicted to gain under 4 meV more in the first or 8 meV in the second, and that gain is counted. One that runs out of steps may have up to 50 meV left. The size correction (after Kumagai and Oba) uses a static permittivity of 8.7 to 9.3 by axis.", "VASP then ran HSE06 on five of the defect's structures and on the perfect cell, with the atoms held. Those are the states that were stable in r²SCAN or might become so, with any other spin that lay lowest in PBEsol but that neither of the two could hold, and the hybrid hasn't tested any other charge. The valence-band top is the perfect cell's highest level, moved by r²SCAN's step from its k-point to the true top, and the gap of 8.3 eV is HSE06's by our DFT code.", "Where La has a partly filled d or f shell, its levels are less sure, since its structures and spins come from semilocal functionals, and a hybrid too can misplace such a shell.", "This La has its usual valence at a charge of +1, so at −1 and −3 the last electrons may be trapped on the host's atoms beside it. Only the nearest neighbours are listed, so longer bonds may be left out.", "The remaining notes are on the crystal's structure and ground state.", "The gap in r²SCAN is typically 20 to 30% too narrow, by our tests."], "caution": "Some of these results are doubtful; see the notes after them.", "structure": {"cell": {"a": 4.887, "c": 9.372}, "sites": [["Ba", "2a", 0, 0, 0], ["Al", "2c", "1/3", "2/3", 0.25], ["B", "2d", "2/3", "1/3", 0.25], ["O", "6h", 0.3829, 0.0555, 0.25], ["F", "4f", "1/3", "2/3", 0.0538]], "relaxed_in": "r²SCAN", "starting_structure": "a calculated one from the Materials Project"}, "values": {"host_band_gap_eV": 8.3, "stable_charges": [1, -1, -3], "transition_levels": [{"charges": "+1/-1", "above_valence_band_eV": 7.14, "below_conduction_band_eV": 1.16}, {"charges": "-1/-3", "above_valence_band_eV": 7.86, "below_conduction_band_eV": 0.44}]}, "ground_state": {"method": "r²SCAN", "program": "our DFT code", "energy_above_hull_meV_per_atom": 0, "magnetic_order": "none"}, "notes_on_the_results": {"notes": ["As the Fermi level rises through the gap, the defect's charge goes from +1 to −1, then −3. (+1/−1) lies 7.14 eV above the valence-band top and 1.16 eV below the conduction-band bottom. It takes more than one electron at once (negative U), and there the charge 0 lies 0.23 eV higher. (−1/−3) lies 7.86 eV above the valence-band top and 0.44 eV below the conduction-band bottom. It takes more than one electron at once (negative U), and there the charge −2 lies 0.10 eV higher.", "Counting from the valence-band top, the study from r²SCAN's energies, in the same gap, has (+1/−1) at 7.15 eV; (−1/−3) at 7.85 eV.", "At a charge of +1, it has 6 F at 2.66 Å and 6 O at 2.81 Å, where Ba had 6 F at 2.87 Å and 6 O at 2.93 Å. At a charge of −1, it has 3 F at 2.49 to 2.54 Å, 5 O at 2.53 to 3.07 Å and 1 B at 2.61 Å, where Ba had 6 F at 2.87 Å and 6 O at 2.93 Å (of which 1 O is now 3.63 Å away and 3 F are now 3.23 to 3.65 Å away), and lies 0.7 Å off the site. At a charge of −3, it has 4 F at 2.54 to 2.91 Å, 4 O at 2.65 to 3.14 Å and 2 B at 2.75 Å, where Ba had 6 F at 2.87 Å and 6 O at 2.93 Å (of which 2 O are now 3.47 to 3.56 Å away and 2 F are now 3.72 to 3.75 Å away), and lies 0.9 Å off the site.", "In the study in r²SCAN, the last electron at a charge of −3 is bound hardly more deeply, if at all, than one that traps itself in the perfect crystal, which gains 1.10 eV with its self-interaction avoided. So it may belong or pass to the host, and that charge may not be stable. HSE06 often makes so wide a gap too narrow, by a few tenths of an eV or, in the widest, by over 2 eV, so levels may lie further from one edge or both than is given, and one just inside the true gap may be missed."], "on_the_method": {"known_error": "Twenty donors' levels were 0.13 eV from measured ones on average, but the eight deeper than 0.1 eV were 0.3 off and the worst 1.2."}}, "run_times": {"this_property": ["Our DFT code, r²SCAN single point (16 atoms, 75 k-points): 14 s on 4 vCPUs (Intel Xeon).", "Our DFT code, HSE06 single point with band energies (16 atoms, 32 k-points, bands at 2 k-points): 30 s on 16 vCPUs (Intel Xeon).", "Our DFT code, r²SCAN single point with band energies (16 atoms, 108 k-points, bands at 4 k-points): 19 s on 4 vCPUs (Intel Xeon).", "Our DFT code, r²SCAN DFPT Γ-point phonons, permittivity and Born charges with their ground state (16 atoms, 75 k-points, further k-points of its own for the field's response): 27 s on 16 vCPUs (AMD EPYC).", "pydefect, finite-size charge corrections, 24 runs: 1 to 4 s each on 4 vCPUs, summing to 46 s.", "Its runs, timed or not, include those on the perfect crystal, and the semilocal search for the defect's structures."]}}